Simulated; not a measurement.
{"formula": "CaGe4O9", "space_group": "C2", "property": "dielectric response", "method": {"name": "r²SCAN perturbation theory, at 0 K", "program": "dft", "known_error": "In our tests against measurements, in r²SCAN, electronic permittivities of main-group and closed-shell compounds were typically 4% too high (65 crystals), and static ones under 20 were 4% off (85, mostly measured at room temperature)."}, "notes": ["The indices and the reflectance, at normal incidence, hold well below the gap and above the vibrations, and the polarisability is by Clausius and Mossotti's relation. A single permittivity is a mean over directions, and the single index and the reflectance follow from the mean electronic permittivity. The principal indices are listed lowest first, and the birefringence is their spread.", "Tensors have x along a and y in the plane of a and b, and a Born tensor is that of the atom at its site's listed position, with a row for each direction of the field. An element's sites are numbered in the structure's order.", "The listed frequencies are harmonic, at Γ and transverse, with each degenerate set given once. Stability away from Γ wasn't calculated.", "The static permittivity is for a cell that keeps its shape, so it leaves out any part from a piezoelectric strain.", "The remaining notes are on the crystal's structure and ground state.", "The gap in r²SCAN is typically 20 to 30% too narrow, by our tests."], "values": {"static_permittivity": 11.6, "electronic_permittivity": 3.27, "ionic_permittivity": 8.37, "refractive_index": 1.81, "principal_refractive_indices": [1.796, 1.807, 1.826], "birefringence": 0.03, "reflectance_below_the_gap": 0.083, "electronic_polarisability_Å3_per_formula_unit": 17.5, "static_permittivity_tensor": [[11.2, 0, 0], [0, 12.0, 0], [0, 0, 11.7]], "electronic_permittivity_tensor": [[3.23, 0, -0.02], [0, 3.27, 0], [-0.02, 0, 3.33]], "born_charges_e": [{"site": "Ca", "mean": 2.58, "tensor": [[2.61, 0, 0.36], [0, 2.89, 0], [0.43, 0, 2.23]]}, {"site": "Ge1", "mean": 4.01, "tensor": [[3.73, 0, -0.6], [0, 3.69, 0], [-0.63, 0, 4.61]]}, {"site": "Ge2", "mean": 3.6, "tensor": [[3.64, 0, -0.22], [0, 4.08, 0], [-0.22, 0, 3.08]]}, {"site": "Ge3", "mean": 3.5, "tensor": [[3.55, -0.39, 0.21], [-0.38, 3.28, 0.18], [0.17, 0.04, 3.67]]}, {"site": "O1", "mean": -1.93, "tensor": [[-1.94, 0, -1.08], [0, -1.46, 0], [-0.94, 0, -2.4]]}, {"site": "O2", "mean": -1.94, "tensor": [[-2.34, -0.19, 0.47], [-0.14, -1.78, 0.03], [0.38, -0.03, -1.68]]}, {"site": "O3", "mean": -1.89, "tensor": [[-1.81, 0.33, 0.16], [0.4, -2.0, -0.37], [0.19, -0.38, -1.87]]}, {"site": "O4", "mean": -1.93, "tensor": [[-1.95, 0.9, 0.14], [0.91, -2.38, -0.42], [0.11, -0.36, -1.47]]}, {"site": "O5", "mean": -1.86, "tensor": [[-1.47, -0.21, -0.21], [-0.25, -1.72, -0.36], [-0.16, -0.29, -2.41]]}], "infrared_active_frequencies_cm-1": [102, 139, 140, 165, 173, 174, 178, 190, 214, 216, 233, 249, 258, 263, 271, 333, 339, 350, 355, 366, 408, 431, 441, 456, 459, 492, 531, 545, 569, 572, 720, 726, 749, 815, 822, 838, 862, 902, 904], "permittivity_that_each_adds": [0.68, 0.97, 0.65, 0.01, 0.07, 0.02, 0.48, 0.16, 0.65, 0.78, 0.24, 0.4, 0.06, 1.24, 0.14, 0.0, 0.1, 0.04, 0.2, 0.1, 0.01, 0.0, 0.02, 0.02, 0.0, 0.1, 0.03, 0.23, 0.01, 0.25, 0.14, 0.18, 0.28, 0.0, 0.01, 0.0, 0.02, 0.03, 0.04], "other_optical_frequencies_cm-1": [], "highest_polar_longitudinal_frequency_cm-1": 937}, "structure": {"cell": {"a": 7.208, "b": 11.119, "c": 4.715, "beta": 116.13}, "sites": [["Ca", "2a", 0, 0, 0], ["Ge", "2a", 0, 0.6865, 0], ["Ge", "2b", 0, 0.5105, 0.5], ["Ge", "4c", 0.2249, 0.286, 0.3173], ["O", "2a", 0, 0.2295, 0], ["O", "4c", 0.1051, 0.8168, 0.8467], ["O", "4c", 0.1441, 0.5718, 0.8755], ["O", "4c", 0.2017, 0.4211, 0.4918], ["O", "4c", 0.2218, 0.6731, 0.4023]], "relaxed_in": "r²SCAN", "starting_structure": "a calculated one from the Open Quantum Materials Database"}, "ground_state": {"method": "r²SCAN", "program": "dft", "energy_above_hull_meV_per_atom": 27, "magnetic_order": "none"}, "notes_on_the_results": {"notes": ["Of the 8.37 that the ions add to the mean permittivity, 1.24 comes from the vibration at 263 cm⁻¹ (kinetic energy 73% O and 26% Ge), 0.97 from that at 139 cm⁻¹ (55% O and 37% Ge) and 0.78 from that at 216 cm⁻¹ (45% O, 34% Ge and 21% Ca). The lowest vibration that adds 0.1 or more is at 102 cm⁻¹ (62% Ca, 23% Ge and 15% O), and adds 0.68. The polar vibrations' mean frequency, weighted by what each adds and taken over inverse squares, is 186 cm⁻¹.", "The lowest optical vibration's kinetic energy is 62% Ca, 23% Ge and 15% O, and the highest one's 95% O."]}, "run_times": {"this_property": ["r²SCAN DFPT Γ-point phonons, permittivity and Born charges with their ground state (14 atoms, 60 k-points, further k-points of its own for the field's response): 36 s on 16 vCPUs (AMD EPYC)."]}}